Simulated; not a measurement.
{"formula": "Na2S", "space_group": "Fm-3m", "property": "the elastic constants, and the bulk, shear and Young's moduli", "method": {"name": "small strains, starting from the crystal as relaxed in OFR2", "program": "VASP 6.6.1", "run_in": "OFR2", "as_run": ["VASP strained the relaxed crystal, in OFR2."], "in_general": "The cell is strained slightly along each independent direction, its atoms are relaxed, and the elastic constants are read from the stresses, in the ground state's own method and magnetic order. The moduli are Hill's means for a dense polycrystal at 0 K. They say how a perfect crystal gives at first, and nothing of when it yields or breaks. Our DFT code, VASP or ABINIT gives the forces and stresses, and our own scripts fit the constants to them. Outside our DFT code they also relax the atoms, and they correct VASP's stress for its cutoff."}, "notes": ["VASP strained the relaxed crystal, in OFR2."], "structure": {"cell": {"a": 6.466}, "sites": [["Na", "8c", 0.25, 0.25, 0.25], ["S", "4a", 0, 0, 0]], "relaxed_in": "OFR2", "starting_structure": "a measured one from the Crystallography Open Database"}, "values": {"bulk_modulus_in_GPa": 34, "shear_modulus_in_GPa": 20, "Young's_modulus_in_GPa": 50}, "notes_on_the_results": {"notes": ["Elastic constants in GPa (atoms relaxed under strains of about 1%): C₁₁ = 61.4, C₁₂ = 20.0, C₄₄ = 19.1.", "A polycrystal, by Hill's mean: bulk modulus 33.8 GPa, shear modulus 19.7 GPa, Young's modulus 49.6 GPa, Poisson's ratio 0.26."]}, "run_times": {"this_calculation": ["The learned potential PET-OMat, finite-difference Hessian to precondition DFT's relaxation, 2 runs (3 atoms): 10 s each on 4 vCPUs (AMD EPYC).", "VASP, OFR2 relaxation in a fixed cell for the elastic constants, 2 runs (3 atoms, 7×7×7 k-mesh): 4.5 min (2 steps) and 6.7 min (3 steps) on 16 vCPUs (AMD EPYC).", "Together these used 3.0 vCPU-hours."]}}